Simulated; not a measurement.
{"film": "amorphous In–W–Zn oxide (In:W:Zn = 3:1:2)", "defect": "one added H", "series": "Added H atoms in amorphous In–W–Zn oxide (In:W:Zn = 3:1:2), from site to site", "method": "Plane-wave PAW DFT in our DFT code, at the one k-point (¼, ¼, ¼) and at the film's own fixed lattice. r²SCAN found the structures, with the middle of a smooth cutoff at 330 eV in the searches and then at 540 eV. HSE06, DD-PBE0 and HISS are single points at those structures, at 510 eV. DD-PBE0 has 1/ε∞ = 0.254 of exact exchange, by the film's calculated ε∞, and HISS is a double range-separated hybrid. An even number of electrons was relaxed without spin, and then tested for a lower magnetic state in r²SCAN, but in the hybrids' single points only at saddles with a narrow gap, and where W has about a fifth or more of r²SCAN's highest filled level. \"HSE06, relaxed\" is no single point, but has each structure converged again in HSE06. At each charge DFT relaxed starting structures about the site, and for a full shell that stayed there a learned potential proposed more. The lowest form at the site was taken, which needn't be the lowest in the cell. Where hops were searched, it then settled, step by step, into any lower minimum that it reaches with its electrons kept, either over less than 0.2 eV or, if that minimum is no hop away, by a way no higher than its lowest hop. Values are for the settled form unless they say otherwise. No search was made for single electrons on one or two W ions, which r²SCAN may not hold. H was searched throughout one sphere, of radius 3.5 Å about an O, so its forms lie at different places. At +1 it's a hydroxyl. At −1 it was searched as H⁻ on metal, and separately as a hydroxyl beside two electrons that metals trap within 4.2 Å of the H, and a level takes the lower of those in each method unless it says otherwise. That second search mostly began by drawing two metals together as the O between them made way, or by making room for a lone pair on any Sn, Sb or Ge. It had no learned potential, hops or settling, so how fast its form arises is unknown, and charge 0 wasn't started from it. A formation energy has the Fermi level at the conduction edge, counts O from ½O₂ and H from ½H₂ at rest, and has Kumagai and Oba's correction for a charge's images. A level (q/q′) is the Fermi level at which those charges tie. Levels are counted from the same method's conduction edge in the perfect cell, with its atoms at rest, so a negative one is in the gap and a positive one in the band. That edge is at Γ, from a 2×2×2 mesh. Electrons that spread over more than a quarter of the atoms are the band's, and give no value. Atoms' shares and charges, lengths and harmonic wavenumbers are r²SCAN's. A free energy adds the ideal gas and three modes for each atom that comes or goes, and no other change in the film's vibrations or edges. To see whether the glass itself had relaxed, each full shell's form was undone, with any missing O put back in the best of up to 25 holes. A form one hop away wasn't, and may include such a gain. It's the end of one of the lowest few hops, and others may end lower. A metal counts as bonded to O and to H within 2.65 and 2.45 Å for In, 2.55 and 2.25 Å for W and 2.5 and 2.25 Å for Zn. A bond to O is broken or made if it passes that by 0.15 Å on both sides. Coordinates are in Å from the O, the vacant site, the H or the middle of two H.", "film's_making": "The film is modelled by 6 cubic and periodic cells of 155 atoms, with no surface and no hydrogen of their own. They're fully oxidised (In at +3, W at +6, Zn at +2), so no cation dopes them, and they have no carriers. A learned potential cooled each from a melt, at 30 K/ps from 1,900 to 700 K, at no pressure. Its cations began mixed at random, and cells so small can't show whether they would separate. r²SCAN relaxed the cells to zero pressure, though a cube keeps a shear stress, mostly of 1 to 2 GPa, and aged them: it put a vacancy (neutral, and +2) or a proton at each O, or a hydride beside each metal atom, relaxed, undid that and relaxed again, and kept forms that were over 0.04 eV lower with no O–O or metal–metal bond. A wider search can still find lower ones. A sputtered or ALD film isn't made so, and its structure may differ.", "known_errors": "A random sample of defects was repeated, across some tens of amorphous oxides of In or Sn with various other cations. At the same structures, 34 r²SCAN levels differed in VASP by 0.03 eV, and 70 formation energies by 0.05 (root mean squares; 2 and 4% of the gap). From each method's conduction edge, 136 levels lay on average 0.53 eV higher in r²SCAN than in the RPA with G₀W₀'s edge, and 0.38 higher in HSE06 (20 and 14% of G₀W₀'s gap). DD-PBE0's and HISS's differed from the RPA's by 2 and 4% of it (root mean squares), though their gaps are 19 and 23% wider. None of those was a one-electron level, or that of a hydroxyl's own search. At 16 sites in ten oxides with other cations than In, Ga and Zn, about 50% more starts were added to r²SCAN's search for a hydroxyl at −1. Fourteen kept their energy within 0.05 eV. One came out 0.09 eV higher, and one 0.74 lower, which lowers its level by about a third of r²SCAN's gap. The following tests are of the same methods in amorphous In–Ga–Zn oxides. At 34 sites r²SCAN's search was repeated with twice the effort and another seed. Of their 60 forms, 49 kept their energy within 0.05 eV. Seven came out lower, by up to 0.4 eV (about 30% of r²SCAN's gap), and four higher, by up to 0.75. Forms in five compositions were relaxed again in cells eight times as large, in r²SCAN at the lower cutoff and with no new search. Some bare vacancies then gave their electrons to the band, and fell by 0.4 to 1.5 eV (30% of r²SCAN's gap or more), so the small cell can hold forms that a film wouldn't. They were all three neutral ones whose filled level lay within 0.3 eV of the conduction edge, three of 13 from there to 0.7, and seven of nine at +1 within 0.6, but none of 13 deeper forms. With electrons kept at the defect, 39 levels moved by 0.05 eV (root mean square; 4% of that gap), and 81 formation energies by 0.06, but 20 others, in which more than five atoms move over 0.5 Å, by 0.18 (15%). Those tests were made before the hydroxyl was searched at −1. With about twice the starts its energy stayed within 0.05 eV at 17 of 24 sites, fell at six, by up to 0.3 eV (about 25% of r²SCAN's gap), and rose at one, by 0.4. A site then also starts from the whole cell's other minima, which lowered about one in eight, by a median of 0.3 eV and up to 1.2. Others may be missed by as much. In cells eight times as large, 20 forms with two electrons trapped beside one H were relaxed again too. Five of the nine whose filled level lay over r²SCAN's conduction edge or within 0.3 eV of it gave them to the band, but none of 11 deeper ones. With their electrons kept, their levels moved by 0.05 eV (root mean square; 3% of r²SCAN's gap). With the hydroxyl, 13 r²SCAN levels differed in VASP by 0.02 eV (2% of the gap), and 11 lay on average 0.57 eV over the RPA's, HSE06's 0.36 over, DD-PBE0's 0.04 under and HISS's 0.06 over (19, 12, 1 and 2% of G₀W₀'s gap). The correction for images puts its whole charge at the H, which by a model of two point charges lowers its level by about 0.02 eV.", "lab_check": "Nothing that this method gives for defects in this film has been checked against measurements. Against six measured amorphous oxides with Sn or Mg, HSE06's gaps were on average 31% too narrow, and HISS's and DD-PBE0's 12 and 15% off (root mean squares). What follows is of the same method in oxides of In, Ga and Zn alone. We found no measured thermodynamic level or formation energy of this defect in an amorphous film, so those and their trends with composition are unchecked. r²SCAN and HSE06 make H a shallow donor in crystalline ZnO, In₂O₃ and β-Ga₂O₃, as H or muonium is observed to be, while DD-PBE0 and HISS put its (+1/−1) level 0.3 eV under β-Ga₂O₃'s conduction edge. In dense amorphous InGaZnO₄ each method makes the lowest H⁺ stabler than the lowest H⁻ up to the conduction edge, in all eight cells, and in HSE06 no neutral atom was stable at any of 58 sites, as measured carriers and muons imply. A hydroxyl beside two trapped electrons, which was searched after that check, is stabler than the cell's lowest H⁺ at the edge in one of them in DD-PBE0 and HISS, and in none in r²SCAN or HSE06. With no bar set, H⁻'s filled level there (at the 50 or so sites where it stood out from the valence band) was on average 27% shallower in HSE06 than a measured state that grows with H but may be OH's, and 3 to 6% deeper in HISS and DD-PBE0. Five of hydrogen's harmonic wavenumbers in crystalline ZnO and In₂O₃ were 5.3% from measured ones in r²SCAN (root mean square, with the stretches' anharmonicity taken out), which just misses our bar of 5%. HSE06's gap of amorphous InGaZnO₄ is 21% under measured ones, and DD-PBE0's and HISS's are 8 to 9% over.", "cell": {"atoms": "In30 W10 Zn20 O95", "side_Å": 12.64, "film's_density_g/cm³": 6.67}, "site": "cell 2, site 117, an O that was chosen at random, apart from its cell's others", "cell's_gap_eV": {"r²SCAN": 1.74}, "calculated_static_permittivity_in_the_correction": 18.7, "charges": [{"charge": "+1", "starting_structures": "53, of which 14 went to another place or bonding", "hydrogen_is": "a hydroxyl", "hydrogen": [{"nearest_O_Å": 0.978, "next_O_Å": 2.05, "between_those_O_Å": 3.03, "nearest_O's_metals": "In at 2.13 Å (5 O), Zn at 2.14 Å (5 O), Zn at 2.39 Å (4 O)", "Bader_charge_e": 0.58}], "from_the_chosen_site_Å": 3.89, "film's_change": {"furthest_move": "Zn by 1.71 Å", "move_over_0.5_Å": "3 Zn, 1 In and 6 O", "bonds_broken": "1 In–O and 5 Zn–O", "bonds_made": "2 In–O and 4 Zn–O"}, "atoms_within_3.5_Å_xyz": "H 0.00 0.00 0.00; O -0.45 -0.48 0.73; O 0.72 1.00 -1.64; Zn -0.54 1.24 1.99; In -2.31 -1.12 -0.08; Zn -1.04 1.97 -1.39; In 2.24 -0.38 -1.35; O 1.56 1.04 1.93; Zn 1.15 -2.04 1.57; O 2.09 -1.92 -0.07; O -1.15 2.52 0.65; O -2.45 0.52 -1.50", "H's_wavenumbers_cm⁻¹": [3495, 949, 872], "formation_energy_eV": {"r²SCAN": -0.42}, "of_which_the_images'_correction_in_r²SCAN_eV": 0.07, "a_lower_form_one_hop_away": {"hop": "the proton moves to another O", "barrier_in_r²SCAN_eV": 0.55, "formation_energy_eV": {"r²SCAN": -0.53}}}, {"charge": "0", "searched_without": "any start from the hydroxyl beside trapped electrons, which with one electron may be a form too, and the lowest", "starting_structures": "2, of which 2 gave electrons to the conduction band", "no_form": "r²SCAN found none here, and the hybrids weren't tried."}, {"charge": "−1", "searched_as": "H⁻ on metal", "starting_structures": "45, of which 4 went to another place or bonding and 5 gave electrons to the conduction band", "hydrogen_is": "H on metal", "hydrogen": [{"nearest_O_Å": 2.549, "its_metals": "Zn at 1.69 Å (3 O), In at 2.13 Å (5 O)", "Bader_charge_e": -0.43}], "from_the_chosen_site_Å": 1.48, "film's_change": {"furthest_move": "O by 1.10 Å", "move_over_0.5_Å": "4 O and 1 In", "bonds_broken": "1 In–O and 3 Zn–O", "bonds_made": "2 In–O"}, "atoms_within_3.5_Å_xyz": "H 0.00 0.00 0.00; Zn 0.13 1.00 -1.35; In -0.25 -0.44 2.07; O -0.29 1.68 1.90; O 1.84 -1.04 -1.46; Zn 1.46 2.01 1.20; O -2.06 -1.43 1.36; O -0.30 -0.13 -2.99; O 2.85 1.12 0.32; O -2.76 1.37 -0.20; Zn -3.07 -0.56 -0.14; O -0.52 2.96 -1.30; O 1.85 -0.43 2.69; O 1.75 1.49 -2.43; O -0.63 -2.67 -2.02; W 0.92 -1.96 -2.65", "H's_wavenumbers_cm⁻¹": [1252, 802, 603], "highest_filled_Kohn–Sham_level_with_over_8%_on_H,_where_near_or_over_the_valence_edge_eV": {"r²SCAN": -1.83}, "formation_energy_eV": {"r²SCAN": 0.54}, "of_which_the_images'_correction_in_r²SCAN_eV": 0.06, "to_add_for_a_free_energy_eV": {"for its H, against 0.05 bar of H₂": {"100 °C": 0.28}}}, {"charge": "−1", "searched_as": "a hydroxyl beside two trapped electrons", "starting_structures": "100, of which 20 gave electrons to the conduction band, 15 went to another place or bonding and 9 trapped their charge elsewhere in the film", "hydrogen_is": "a hydroxyl", "hydrogen": [{"nearest_O_Å": 0.978, "next_O_Å": 1.84, "between_those_O_Å": 2.8, "nearest_O's_metals": "In at 2.20 Å (6 O), In at 2.22 Å (6 O), In at 2.36 Å (4 O)", "Bader_charge_e": 0.6}], "trapped_electrons": {"of_the_highest_filled_level": "In with 4 O has 26% (and gains 0.78 e), In with 4 O has 11% (and gains 0.38 e)", "closest_of_those_metals": "In–In at 2.90 Å, against 3.80 in the perfect film"}, "from_the_chosen_site_Å": 2.47, "film's_change": {"furthest_move": "O by 2.20 Å", "move_over_0.5_Å": "12 O, 4 In and 2 Zn", "bonds_broken": "7 In–O and 5 Zn–O", "bonds_made": "5 In–O and 3 Zn–O"}, "atoms_within_3.5_Å_xyz": "H 0.00 0.00 0.00; O -0.93 -0.08 0.29; O 1.65 0.64 -0.51; O 0.00 -1.31 -2.11; Zn 2.22 -0.09 1.22; In -2.19 -0.33 -1.49; O -0.32 2.61 -0.55; In -1.13 -1.06 2.28; O 1.08 -1.40 2.12; In -1.66 1.97 1.22; Zn 1.81 -0.43 -2.31; W 1.42 2.51 -0.76; O -1.21 -2.77 0.91; In -0.11 -3.02 -0.91; O -3.30 0.98 0.02", "H's_wavenumbers_cm⁻¹": [3464, 991, 754], "trapped_electrons'_Kohn–Sham_level_eV": {"r²SCAN": -0.88}, "formation_energy_eV": {"r²SCAN": -0.02}, "of_which_the_images'_correction_in_r²SCAN_eV": 0.02, "relaxed_at_+1,_in_r²SCAN_at_the_lower_cutoff": {"over_the_form_given_at_+1_eV": 0.03, "film's_furthest_atom_from_its_first_place_Å": 2.22}}], "level_(+1/−1)_from_the_conduction_edge_eV": {"r²SCAN": 0.2}, "that_level_with_each_form_at_−1_eV": {"searched as H⁻ on metal": {"r²SCAN": 0.48}, "searched as a hydroxyl beside two trapped electrons": {"r²SCAN": 0.2}}, "that_level_with_the_lower_forms_one_hop_away_eV": {"r²SCAN": 0.26}, "stable_charge_at_the_conduction_edge,_before_any_hop": {"r²SCAN": "+1"}, "those_methods_agree_on_it": false, "notes": ["At charge +1, it settled outside the places or the bonding that were searched, and the values are for where it went.", "In relaxed HSE06, the other charge is the stable one after that hop.", "HSE06's relaxation of the perfect film moved an atom by 0.5 Å, so its formation energies may include a change of the film's own.", "In the second form at −1, the film doesn't go back once the defect is undone, but in r²SCAN stays 0.07 eV over where it began."], "note_on_the_runs": "A run of rough relaxations has up to four, with the time of all and the steps of the longest.", "run_times": ["rough r²SCAN relaxations of a search, in our DFT code, 59 runs (155 to 156 atoms): 56 to 1,965 s each on 4 vCPUs (AMD EPYC, AMD EPYC 9755, Intel Xeon).", "relaxations with a learned potential, and not DFT, 2 runs (156 atoms): 7 to 8 s each on one shared H100.", "r²SCAN relaxation and single point, in our DFT code, 7 runs (155 to 156 atoms): 240 to 685 s each on 8 vCPUs (AMD EPYC, AMD EPYC 9755, Intel Xeon).", "single points in HSE06, DD-PBE0, HISS, with the search for lower states, in our DFT code, 3 runs (155 to 156 atoms): 42 to 55 s each on one H100.", "HSE06 relaxation and single point, in our DFT code, 3 runs (155 to 156 atoms): 24 to 36 s each on one H100.", "r²SCAN force constants by finite differences, in our DFT code, 3 runs (156 atoms): 192 to 1,221 s each on 8 vCPUs (AMD EPYC, Intel Xeon).", "the molecule H₂ in each method, in our DFT code (2 atoms): 42 s on one H200.", "single points in HSE06, DD-PBE0, HISS, with the search for lower states, in our DFT code (156 atoms): 750 s on 16 vCPUs (AMD EPYC).", "HSE06 relaxation and single point, in our DFT code (156 atoms): 456 s on 16 vCPUs (AMD EPYC).", "single points in r²SCAN, HSE06, DD-PBE0, HISS, with the search for lower states, in our DFT code (155 atoms): 145 s on one H100.", "single points in HSE06, with the search for lower states, in our DFT code (155 atoms): 40 s on one H100."]}